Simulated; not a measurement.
{"formula": "Cu6NbVSe8", "space_group": "P-42m", "property": "dielectric response", "method": {"name": "r²SCAN perturbation theory, at 0 K", "program": "dft", "known_error": "In our tests against measurements, in r²SCAN, electronic permittivities over 5, in transition metals' compounds, were typically 16% too high (12 crystals), and static ones under 20 in those compounds were 13% off (10, mostly measured at room temperature)."}, "notes": ["In our tests on crystals that have gaps under 1.5 eV and no Pb or Bi, the electronic permittivity was up to 40% off.", "Our six compounds of Cu had electronic permittivities 15 to 38% too high.", "The indices and the reflectance, at normal incidence, hold well below the gap and above the vibrations, and the polarisability is by Clausius and Mossotti's relation. A single permittivity is a mean over directions, and the single index and the reflectance follow from the mean electronic permittivity. The principal indices are listed lowest first, and the birefringence is their spread.", "Tensors have x along a and y in the plane of a and b, and a Born tensor is that of the atom at its site's listed position, with a row for each direction of the field. An element's sites are numbered in the structure's order.", "The listed frequencies are harmonic, at Γ and transverse, with each degenerate set given once. Stability away from Γ wasn't calculated.", "The static permittivity is for a cell that keeps its shape, so it leaves out any part from a piezoelectric strain.", "The remaining notes are on the crystal's structure and ground state.", "r²SCAN puts Cu's and Ag's filled d levels too high, so such a compound's gap is typically 0.6 to 1.1 eV too narrow, and can close."], "caution": "Some of these results are doubtful; see the notes after them.", "values": {"static_permittivity": 7.67, "electronic_permittivity": 7.33, "ionic_permittivity": 0.34, "refractive_index": 2.71, "principal_refractive_indices": [2.705, 2.709, 2.709], "birefringence": 0.004, "reflectance_below_the_gap": 0.212, "electronic_polarisability_Å3_per_formula_unit": 57.6, "static_permittivity_tensor": [[7.68, 0, 0], [0, 7.68, 0], [0, 0, 7.64]], "electronic_permittivity_tensor": [[7.34, 0, 0], [0, 7.34, 0], [0, 0, 7.32]], "born_charges_e": [{"site": "Cu1", "mean": 0.27, "tensor": [[0.06, 0, 0], [0, 0.36, 0], [0, 0, 0.38]]}, {"site": "Cu2", "mean": 0.23, "tensor": [[0.13, 0, 0], [0, 0.29, 0], [0, 0, 0.28]]}, {"site": "Cu3", "mean": 0.25, "tensor": [[0.33, -0.08, 0], [-0.08, 0.33, 0], [0, 0, 0.09]]}, {"site": "Nb", "mean": 1.75, "tensor": [[1.74, 0, 0], [0, 1.74, 0], [0, 0, 1.77]]}, {"site": "V", "mean": 1.1, "tensor": [[1.11, 0, 0], [0, 1.11, 0], [0, 0, 1.08]]}, {"site": "Se1", "mean": -0.46, "tensor": [[-0.46, -0.62, 0.63], [-0.62, -0.46, 0.63], [0.6, 0.6, -0.45]]}, {"site": "Se2", "mean": -0.63, "tensor": [[-0.63, -0.5, 0.49], [-0.5, -0.63, 0.49], [0.51, 0.51, -0.64]]}], "infrared_active_frequencies_cm-1": [40, 70, 76, 78, 135, 137, 138, 141, 144, 161, 163, 174, 180, 188, 197, 202, 207, 316, 316, 350, 352], "permittivity_that_each_adds": [0.0, 0.0, 0.0, 0.0, 0.04, 0.02, 0.0, 0.03, 0.02, 0.02, 0.01, 0.0, 0.0, 0.01, 0.0, 0.0, 0.0, 0.04, 0.07, 0.04, 0.02], "other_optical_frequencies_cm-1": [76, 83, 130, 168, 175, 177, 186, 194, 199, 234, 243], "highest_polar_longitudinal_frequency_cm-1": 353}, "structure": {"cell": {"a": 5.624, "c": 11.238}, "sites": [["Cu", "2e", 0.5, 0, 0], ["Cu", "2f", 0.5, 0, 0.5], ["Cu", "2g", 0, 0, 0.2523], ["Nb", "1a", 0, 0, 0], ["V", "1c", 0, 0, 0.5], ["Se", "4n", 0.2414, 0.2414, 0.38], ["Se", "4n", 0.2509, 0.2509, 0.8738]], "relaxed_in": "r²SCAN", "starting_structure": "a calculated one from the Materials Project"}, "ground_state": {"method": "r²SCAN", "program": "dft", "energy_above_hull_meV_per_atom": 0, "magnetic_order": "none"}, "notes_on_the_results": {"notes": ["The k-mesh may be coarse for the vibrations. It wasn't refined further, since a small error in their forces would change the static permittivity by under 4%.", "The least direct gap is only 1.36 eV in r²SCAN, whose gaps are usually too narrow, so the electronic permittivity and the figures that grow with it may be too large. In our tests r²SCAN's ε∞ was 7% above measurement in GaAs, but 29% in Cu₂O, whose band edge has d states.", "Of the 0.34 that the ions add to the mean permittivity, 0.07 comes from the vibration at 316 cm⁻¹ (kinetic energy 56% Nb and 38% Se), 0.04 from that at 350 cm⁻¹ (73% V and 23% Se) and 0.04 from that at 135 cm⁻¹ (63% Cu, 25% Se and 11% Nb). The polar vibrations' mean frequency, weighted by what each adds and taken over inverse squares, is 188 cm⁻¹. That leaves out those under 135 cm⁻¹, which together add under 0.01.", "The lowest optical vibration's kinetic energy is 53% Se and 35% Cu, and the highest one's 74% V and 23% Se."]}, "run_times": {"this_property": ["r²SCAN DFPT Γ-point phonons, permittivity and Born charges with their ground state (16 atoms, 64 k-points, further k-points of its own for the field's response): 2.5 min on 16 vCPUs (Intel Xeon)."]}}